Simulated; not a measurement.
{"formula": "C16H12Mn3N2O16", "space_group": "P-1", "property": "magnetic ordering temperature, exchange couplings and magnons", "method": {"name": "r²SCAN+rVV10 fit to collinear orders' energies, with a classical Monte Carlo", "program": "The DFT code and UppASD 6.0.2", "known_error": "On insulators in our tests, it came within a quarter of the measured ordering temperature for 8 of 17, and was mostly too high."}, "notes": ["The couplings are from the energies of collinear orders, with the relaxed crystal held. 24 runs were made, in cells of up to 98 atoms. The k-meshes have 12 to 24 points.", "The magnons are from linear spin-wave theory without anisotropy.", "The Curie–Weiss temperature is much rougher than an ordering temperature, and can have the wrong sign where couplings compete.", "A coupling's neighbours are the number of such pairs that an atom of its first site has, on average.", "With the same couplings, quantum spins S would have mean-field and Curie–Weiss temperatures (S + 1)/S times as large as these classical ones.", "For Cr, Mn, Fe and Ni, r²SCAN's couplings are about 1.2 to 2.2 times too strong (judging by Alaei et al., arXiv:2504.15764). Classical spins order too low, which partly hides that in the temperature.", "An element's sites are numbered as they come in the structure.", "The remaining notes are on the crystal's structure and ground state.", "Without a U, the gap in r²SCAN+rVV10 of a compound with moments on an open d shell can be several times too narrow.", "r²SCAN+rVV10 can choose the wrong magnetic order, or give one to a crystal that really has none."], "values": {"neel_temperature_K": 13, "mean_field_temperature_K": 23, "curie_weiss_temperature_K": -26, "model_keeps_the_order": true, "magnon_bandwidth_meV": 2.8, "fastest_magnon_speed_km_per_s": 1.4, "slowest_magnon_speed_km_per_s": 0.46, "mean_spins_with_what_they_induce_μB": {"Mn1": 5.0, "Mn2": 5.0}, "chief_couplings": [{"pair": "Mn2–Mn2", "distance_Å": 4.0, "neighbours": 1, "spins": "opposed", "J_meV": -3.01}, {"pair": "Mn2–Mn2", "distance_Å": 6.06, "neighbours": 1, "spins": "opposed", "J_meV": -0.15}, {"pair": "Mn2–Mn2", "distance_Å": 6.32, "neighbours": 2, "spins": "opposed", "J_meV": -0.95}, {"pair": "Mn2–Mn2", "distance_Å": 7.27, "neighbours": 1, "spins": "opposed", "J_meV": -0.25}, {"pair": "Mn2–Mn2", "distance_Å": 7.73, "neighbours": 1, "spins": "parallel", "J_meV": -0.27}, {"pair": "Mn1–Mn2", "distance_Å": 5.14, "neighbours": 2, "spins": "parallel", "J_meV": -0.23}, {"pair": "Mn1–Mn2", "distance_Å": 6.02, "neighbours": 2, "spins": "opposed", "J_meV": -0.01}, {"pair": "Mn1–Mn2", "distance_Å": 6.12, "neighbours": 2, "spins": "opposed", "J_meV": -1.31}, {"pair": "Mn1–Mn2", "distance_Å": 6.35, "neighbours": 2, "spins": "opposed", "J_meV": -0.64}, {"pair": "Mn1–Mn2", "distance_Å": 6.86, "neighbours": 2, "spins": "parallel", "J_meV": -0.03}, {"pair": "Mn1–Mn2", "distance_Å": 7.99, "neighbours": 2, "spins": "parallel", "J_meV": -0.02}, {"pair": "Mn1–Mn1", "distance_Å": 6.32, "neighbours": 2, "spins": "opposed", "J_meV": -0.07}]}, "structure": {"cell": {"a": 6.324, "b": 8.391, "c": 9.785, "alpha": 109.7, "beta": 96.44, "gamma": 100.55}, "sites": [["N", "2i", 0.3136, 0.146, 0.5526], ["H", "2i", 0.0442, 0.3437, 0.1224], ["H", "2i", 0.1297, 0.7949, 0.6374], ["H", "2i", 0.2084, 0.7244, 0.9277], ["H", "2i", 0.2066, 0.8295, 0.216], ["H", "2i", 0.4476, 0.2462, 0.1197], ["H", "2i", 0.5147, 0.6419, 0.9782], ["Mn", "1a", 0, 0, 0], ["Mn", "2i", 0.4299, 0.4393, 0.6733], ["C", "2i", 0.0839, 0.5947, 0.3442], ["C", "2i", 0.1613, 0.788, 0.4181], ["C", "2i", 0.1753, 0.8692, 0.5691], ["C", "2i", 0.2189, 0.8885, 0.3346], ["C", "2i", 0.255, 0.0484, 0.6316], ["C", "2i", 0.2819, 0.1459, 0.7943], ["C", "2i", 0.2907, 0.0677, 0.4066], ["C", "2i", 0.3492, 0.1851, 0.3238], ["O", "2i", 0.0692, 0.7494, 0.9546], ["O", "2i", 0.0997, 0.4776, 0.6425], ["O", "2i", 0.2123, 0.5183, 0.2701], ["O", "2i", 0.2264, 0.0593, 0.872], ["O", "2i", 0.2882, 0.121, 0.1852], ["O", "2i", 0.3625, 0.3079, 0.8398], ["O", "2i", 0.4581, 0.3377, 0.3994], ["O", "2i", 0.4493, 0.654, 0.887]], "relaxed_in": "r²SCAN+rVV10", "starting_structure": "a measured one from the Crystallography Open Database"}, "ground_state": {"method": "r²SCAN+rVV10", "program": "dft", "energy_above_hull_meV_per_atom": 145, "magnetic_order": "antiferromagnetic"}, "notes_on_the_results": {"notes": ["They are fitted to E = −Σ J e·e over pairs of unit vectors, so a positive J favours parallel spins. There are 13 couplings, out to 8.0 Å, which take in those of longer bonds. Of the couplings, 1 is too small to tell from none, and taken as none. The fit misses the energies by 0.01 meV per spin, where those energies span 6.2 meV per spin.", "All of one atom's couplings add up to: Mn1 +3.53, Mn2 +6.73 meV. In such a sum each counts as positive where it favours this order. In the model, parallel spins lie 6.2 meV per spin above this order, with the structure held.", "In the model this order is stable against every small turn, so no spiral, canting or other order lies lower."]}, "run_times": {"this_property": ["r²SCAN+rVV10 single point, 24 runs (spin-polarised): from 16 s (49 atoms, 24 k-points) to 40 s (98 atoms, 12 k-points) on 16 vCPUs (AMD EPYC), summing to 9.9 min.", "UppASD, classical Heisenberg Monte Carlo temperature scan with the model's ground state and spin waves (6 spins and 38 couplings per cell, supercells of some thousands of spins): 24 s on 16 vCPUs (Intel Xeon).", "Together these used 2.8 vCPU-hours."]}}